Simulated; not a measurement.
{"formula": "Nb2MoRu", "space_group": "P4/mmm", "property": "Mössbauer parameters", "of": {"nucleus": "99Ru"}, "method": {"name": "r²SCAN", "program": "dft", "known_error": "In our tests its isomer shifts missed 11 measured ones by 0.06 mm/s on average, of a range of 1.9."}, "notes": ["The parameters are for atoms at rest. Velocities are for the γ ray of 89.4 keV. The coupling is eQVzz, for the excited level's tabulated quadrupole moment Q of +231 mb (Stone, IAEA, INDC(NDS)-0833, 2021).", "The isomer shift is against Ru metal, from the density at the nucleus by a straight line that is fitted to the measured shifts of 11 sites. Four of those are complex ions, which we calculated in salts of our own choice. We haven't compared this nucleus's calculated couplings with measured ones."], "structure": {"cell": {"a": 3.192, "c": 6.371}, "sites": [["Nb", "2g", 0, 0, 0.2473], ["Mo", "1c", 0.5, 0.5, 0], ["Ru", "1d", 0.5, 0.5, 0.5]], "relaxed_in": "r²SCAN", "starting_structure": "a calculated one from the Open Quantum Materials Database"}, "values": {"sites": {"Ru": {"isomer_shift_mm_per_s": -0.02, "quadrupole_coupling_mm_per_s": -0.38, "Vzz_1e21_V_per_m2": -4.89, "asymmetry": 0, "Vzz_axis": "along c"}}}, "ground_state": {"method": "r²SCAN", "program": "dft", "energy_above_hull_meV_per_atom": 14, "magnetic_order": "none"}, "notes_on_the_results": {"notes": ["By Löwdin's projections, Ru's d orbitals hold 7.31 electrons, and dxy + dx²−y² − (dxz + dyz)/2 − dz² is +0.02, with z along the axis of Vzz. These counts move charge from anions to cations, so they compare only between sites with like neighbours, and to about 0.03 electron. A positive imbalance makes Vzz more positive, but uneven p orbitals, which aren't counted, often outweigh it.", "The remaining notes are on the crystal's structure and ground state.", "The crystal lies 14 meV per atom above another structure of this formula, one from the Materials Project in space group Fm-3m."]}, "run_times": {"this_property": ["r²SCAN single point with electric field gradients (4 atoms, 15,000 k-points): 10 s on 16 vCPUs (AMD EPYC).", "r²SCAN single point with electric field gradients (4 atoms, 5,832 k-points): 30 s on 4 vCPUs (Intel Xeon).", "r²SCAN single point (4 atoms, 3,150 k-points): 14 s on 4 vCPUs (AMD EPYC).", "Together these used 5.6 vCPU-minutes."]}}